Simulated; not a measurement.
{"series": "Loss of Cl from MMeCl as a radical, in the gas", "what_changes": "the central atom, M", "about": "These values are gathered from the members' own records, and the series may have further members that aren't given here. A pair of members is compared in the methods that have both. The methods disagree on it if two put it in opposite orders, each by more than any stated margin, and it's otherwise too close to tell if one is within that margin. Signs are counted likewise. A percentage is null where the mean size is within the margin. Agreement between methods doesn't show that they're right.", "quantities": [{"quantity": "the reaction's enthalpy at 298 K, in kJ/mol", "methods_and_checks": ["Single points, in Gaussian bases, on PBE0-D3(BJ) structures, with shared vibrational and spin–orbit terms. CCSD(T) is in a triple-zeta basis, with MP2's correction to quadruple zeta. A member may never have been made. The check that follows covers only the members that are marked as within it. On 36 measured main-group bond enthalpies (nearly all to H, halogens or alkyls, and none of them to Ga or In), ωB97M-V is off by a mean of 10 kJ/mol (3.1%), and passes the marks that were set beforehand."], "members": [{"member": "ZnMeCl", "note": "It's within the check.", "ωB97M-V": 458.8, "PBE0-D3(BJ)": 450.3, "r²SCAN-D4": 455.0, "ωB97M(2)": 457.7, "CCSD(T)": 460.3}, {"member": "SeMeCl", "note": "It's within the check.", "ωB97M-V": 257.0, "PBE0-D3(BJ)": 261.4, "r²SCAN-D4": 259.6, "ωB97M(2)": 257.8, "CCSD(T)": 249.8}, {"member": "TeMeCl", "note": "It's within the check. TeMe has a degenerate ground state, whose spin–orbit lowering (about 22 kJ/mol to first order) is treated only roughly, and may be missed in part or wholly. Every method shares that error.", "ωB97M-V": 256.9, "PBE0-D3(BJ)": 260.9, "r²SCAN-D4": 258.9, "ωB97M(2)": 257.3, "CCSD(T)": 250.2}], "agreement": {"margin": 4.0, "all methods": {"on_each_member's_sign": {"agree": 3, "disagree": 0}, "on_each_pair's_order": {"agree": 2, "disagree": 0, "too_close_to_tell": 1}}, "PBE0-D3(BJ) against ωB97M-V": {"on_each_member's_sign": {"agree": 3, "disagree": 0}, "on_each_pair's_order": {"agree": 2, "disagree": 0, "too_close_to_tell": 1}, "mean_difference": -0.0333, "mean_absolute_difference_as_percent_of_the_mean_size": 1.7, "mean_absolute_difference_in_changes_between_members_as_percent_of_their_mean_size": 6.4}, "r²SCAN-D4 against ωB97M-V": {"on_each_member's_sign": {"agree": 3, "disagree": 0}, "on_each_pair's_order": {"agree": 2, "disagree": 0, "too_close_to_tell": 1}, "mean_difference": 0.267, "mean_absolute_difference_as_percent_of_the_mean_size": 0.9, "mean_absolute_difference_in_changes_between_members_as_percent_of_their_mean_size": 3.2}, "ωB97M(2) against ωB97M-V": {"on_each_member's_sign": {"agree": 3, "disagree": 0}, "on_each_pair's_order": {"agree": 2, "disagree": 0, "too_close_to_tell": 1}, "mean_difference": 0.0333, "mean_absolute_difference_as_percent_of_the_mean_size": 0.2, "mean_absolute_difference_in_changes_between_members_as_percent_of_their_mean_size": 0.9}, "CCSD(T) against ωB97M-V": {"on_each_member's_sign": {"agree": 3, "disagree": 0}, "on_each_pair's_order": {"agree": 2, "disagree": 0, "too_close_to_tell": 1}, "mean_difference": -4.13, "mean_absolute_difference_as_percent_of_the_mean_size": 1.6, "mean_absolute_difference_in_changes_between_members_as_percent_of_their_mean_size": 4.3}}}, {"quantity": "the length of the bond that breaks, in Å", "methods_and_checks": ["Relaxed in PBE0-D3(BJ), in the DFT code. On 33 measured gas-phase bond lengths, PBE0-D3(BJ) is off by a mean of 0.009 Å (0.5%), and passes the marks that were set beforehand."], "members": [{"member": "ZnMeCl", "PBE0-D3(BJ)": 2.09}, {"member": "SeMeCl", "PBE0-D3(BJ)": 2.163}, {"member": "TeMeCl", "PBE0-D3(BJ)": 2.338}]}]}